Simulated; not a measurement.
{"formula": "Ti2PtAl", "space_group": "P4/mmm", "property": "magnetic ground state among collinear orders", "method": {"name": "r²SCAN", "program": "dft", "known_error": "On metals with no moment on V to Ni or in an f shell in our tests, it told rightly whether a magnet has a net moment or is an antiferromagnet in 4 of 7, gave moments to 7 of 18 that have no magnetic order, and made weak magnets' moments several times too large. Its competing phases and elements may have used any of our builds. Put on one zero, their energies agreed within 0.13 meV per atom in nine of ten, but about one magnetic run in fifty ended in another state."}, "notes": ["The moments are spins alone, and a site's is that within a sphere whose radius is about 0.4 of its atom's shortest bond.", "The values with spin–orbit coupling rest on a further run, with no atom moved and the spins started along c. All the others leave it out.", "r²SCAN can give a metal moments that are too large, or that the real one lacks, and can choose the wrong order."], "caution": "Some of these results are doubtful; see the notes after them.", "structure": {"cell": {"a": 3.882, "c": 4.138}, "sites": [["Ti", "2e", 0, 0.5, 0.5], ["Pt", "1a", 0, 0, 0], ["Al", "1c", 0.5, 0.5, 0]], "relaxed_in": "r²SCAN", "starting_structure": "a calculated one from the Alexandria database"}, "values": {"magnetic_order": "antiferromagnetic", "kind_of_order_is_decided_in_this_method": true, "net_moment_μB_per_formula_unit": 0.0, "site_moments_μB": {"Ti": [0.65, -0.65]}, "with_spin_orbit": {"sizes_of_spin_moments_μB": {"Ti": 0.65}}, "without_it_on_the_same_k_points": {"sizes_of_spin_moments_μB": {"Ti": 0.65}}, "list_of_orders": [{"order": "the ground state's order (spins opposed in none of the Ti–Ti pairs at 2.75 Å and all at 4.14 Å)", "energy_meV_per_magnetic_atom": -6.3}, {"order": "spins opposed in none of the Ti–Ti pairs at 2.75 Å and half at 4.14 Å", "energy_meV_per_magnetic_atom": -1.6}, {"order": "parallel spins", "energy_meV_per_magnetic_atom": 0}, {"order": "spins opposed in 1/4 of the Ti–Ti pairs at 2.75 Å and none at 4.14 Å", "energy_meV_per_magnetic_atom": 4.0}]}, "ground_state": {"method": "r²SCAN", "program": "dft", "energy_above_hull_meV_per_atom": 10}, "notes_on_the_results": {"notes": ["By their coarse meshes of k-points, the list's energies can be several meV off.", "Spins are parallel out to 3.88 Å, and opposed in all of the Ti–Ti pairs at 4.14 Å and in all at 4.97 Å. The spins form alternating (001) layers, 4.1 Å apart.", "This is the lowest state found from 12 collinear starts. The list's distances and energies, per Ti, are from rougher runs with fewer k-points, on the structure relaxed from parallel spins. With the full k-points, and relaxed only where that promised a gain, this state lies 7.0 meV per Ti below parallel spins. Relaxing this order promised next to no gain, so its structure is the one to which the parallel start relaxed. The list leaves out further states, from +4.0 up."]}}